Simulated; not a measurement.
{"formula": "Ag4IBr2Cl", "space_group": "I-42m", "property": "phonon spectrum", "method": {"name": "harmonic phonons by finite displacements in r²SCAN+rVV10", "program": "Our DFT code for the forces and phonopy 4.13 for the interpolation, with our own scripts for the force constants and sums", "known_error": "In our tests of r²SCAN, 11 of 136 crystals with a measured structure had an imaginary mode, and in 7 crystals whose lowest mode was at 20i to 73i cm⁻¹, VASP's lay within 9 cm⁻¹ of it."}, "notes": ["The force constants are from frozen waves at 4 distinct wavevectors, on a superlattice that is at least 12 Å across.", "The LO–TO splitting is from Born charges and ε∞ found by perturbation theory in our DFT code with r²SCAN.", "The optical frequencies at Γ are without the shift of the longitudinal modes.", "The zone's boundary is listed only where a wave doubles the cell.", "The dispersion's lines are in the reciprocal axes of the conventional cell, and run from Γ up to the wave that doubles the primitive cell. A point with * is interpolated, which is least sure for the lowest branches, and can make a real mode imaginary. At ζ = 0 the longitudinal modes have their shift for that direction.", "A negative frequency is an imaginary one.", "Wavevectors q are in the reciprocal axes of the conventional cell.", "The values leave out spin–orbit coupling.", "The remaining notes are on the crystal's structure and ground state.", "r²SCAN+rVV10 puts Cu's and Ag's filled d levels too high, so such a compound's gap is typically 1 to 2 eV too narrow, and can close."], "caution": "Some of these results are doubtful; see the notes after them.", "structure": {"cell": {"a": 6.099, "c": 12.828}, "sites": [["Ag", "8i", 0.2341, 0.2341, 0.3749], ["I", "2a", 0, 0, 0], ["Br", "4d", 0, 0.5, 0.25], ["Cl", "2b", 0, 0, 0.5]], "relaxed_in": "r²SCAN+rVV10", "starting_structure": "a calculated one from the Alexandria database"}, "values": {"has_imaginary_modes": true, "most_imaginary_frequency_cm-1": -13, "most_imaginary_at": "q = (0, 0, 1)", "highest_frequency_cm-1": 202, "optical_frequencies_at_gamma_cm-1": [-9, -9, 12, 13, 21, 21, 87, 89, 101, 108, 108, 114, 128, 128, 134, 138, 138, 141, 185, 185, 194], "highest_longitudinal_frequency_at_gamma_cm-1": 202, "frequencies_at_zone_boundary_cm-1": {"q = (0, 0, 1)": [-13, -13, -4, -4, 10, 10, 12, 12, 67, 68, 90, 90, 117, 117, 123, 124, 124, 138, 138, 141, 146, 184, 184, 201], "q = (1/2, 1/2, 0)": [-8, -7, -7, -4, 4, 9, 23, 24, 76, 78, 78, 79, 116, 117, 117, 123, 123, 137, 137, 142, 144, 185, 186, 194], "q = (1/2, 0, 1/2)": [5, 10, 10, 13, 16, 18, 21, 22, 65, 70, 85, 90, 115, 118, 121, 132, 132, 134, 137, 138, 139, 185, 190, 195]}, "dispersion_cm-1": {"(ζ, 0, 0)": {"ζ = 0": [-9, -9, 0, 0, 0, 12, 13, 21, 21, 87, 89, 101, 108, 114, 121, 128, 134, 136, 138, 138, 141, 185, 192, 194], "ζ = 1/4*": [6, 7, 9, 11, 12, 13, 19, 19, 34, 84, 86, 98, 112, 115, 121, 129, 134, 136, 137, 138, 140, 185, 192, 194], "ζ = 1/2*": [6, 6, 7, 15, 16, 17, 21, 22, 63, 77, 77, 94, 117, 118, 120, 132, 133, 134, 137, 138, 139, 185, 190, 195], "ζ = 3/4*": [-12, 6, 11, 11, 13, 14, 20, 20, 68, 69, 83, 91, 117, 118, 120, 127, 130, 137, 138, 139, 142, 184, 187, 198], "ζ = 11/12*": [-13, -12, 3, 3, 11, 11, 13, 13, 67, 68, 89, 90, 117, 117, 122, 124, 126, 138, 138, 140, 145, 184, 184, 201], "ζ = 1": [-13, -13, -4, -4, 10, 10, 12, 12, 67, 68, 90, 90, 117, 117, 123, 124, 124, 138, 138, 141, 146, 184, 184, 201]}, "(ζ, ζ, 0)": {"ζ = 0": [-9, -9, 0, 0, 0, 12, 13, 21, 21, 87, 89, 101, 108, 114, 121, 128, 134, 136, 138, 138, 141, 185, 192, 194], "ζ = 1/8*": [-6, 5, 7, 11, 12, 14, 19, 19, 25, 86, 87, 99, 110, 115, 121, 128, 133, 136, 138, 139, 140, 186, 191, 194], "ζ = 1/4*": [-4, 6, 7, 12, 13, 16, 16, 24, 46, 82, 83, 96, 112, 116, 120, 126, 132, 134, 139, 140, 141, 186, 189, 194], "ζ = 3/8*": [-7, -2, -1, 8, 9, 12, 18, 27, 63, 79, 80, 89, 115, 117, 119, 124, 126, 136, 138, 142, 143, 186, 187, 194], "ζ = 1/2": [-8, -7, -7, -4, 4, 9, 23, 24, 76, 78, 78, 79, 116, 117, 117, 123, 123, 137, 137, 142, 144, 185, 186, 194]}, "(0, 0, ζ)": {"ζ = 0": [-9, -9, 0, 0, 0, 12, 13, 21, 21, 87, 89, 101, 108, 108, 122, 128, 128, 138, 138, 141, 144, 185, 185, 202], "ζ = 1/4*": [-8, -8, 4, 4, 10, 11, 19, 20, 20, 87, 89, 99, 109, 109, 122, 128, 128, 138, 138, 141, 144, 185, 185, 202], "ζ = 1/2*": [-5, -5, -4, 2, 8, 8, 16, 16, 36, 86, 90, 94, 112, 112, 123, 127, 127, 138, 138, 141, 145, 185, 185, 201], "ζ = 3/4*": [-11, -11, -2, -2, 10, 10, 12, 12, 53, 79, 90, 91, 115, 115, 123, 125, 125, 138, 138, 141, 146, 184, 184, 201], "ζ = 1": [-13, -13, -4, -4, 10, 10, 12, 12, 67, 68, 90, 90, 117, 117, 123, 124, 124, 138, 138, 141, 146, 184, 184, 201]}}, "density_of_states": {"bin_width_cm-1": 20, "percent_of_modes": [28, 3, 1, 6, 9, 11, 22, 5, 0, 12, 0], "percent_imaginary": 2.9}, "mean_frequency_cm-1": null, "zero_point_energy_meV_per_atom": null, "vibrational_entropy_J_per_K_mol_atoms": null, "isochoric_heat_capacity_J_per_K_mol_atoms": null}, "ground_state": {"method": "r²SCAN+rVV10", "program": "our DFT code", "energy_above_hull_meV_per_atom": 67, "magnetic_order": "none"}, "notes_on_the_results": {"notes": ["There are imaginary modes at 3 of the 4 wavevectors that were calculated. The lowest calculated mode is 13i cm⁻¹ at the zone-boundary point q = (0, 0, 1). It has 71% of its kinetic energy on Ag and 24% on I. So the crystal would probably distort at 0 K, unless zero-point motion prevents it. Heat can make such a structure stable, which harmonic phonons can't show.", "The sums over the modes don't count as values, since they need every mode to be real. With every imaginary mode, which is 2.9% of all, taken as a real one of the same size, the sums over the zone give a mean frequency of 89 cm⁻¹, a zero-point energy of 16.6 meV per atom, and at 298 K an entropy of 59.2 and a heat capacity of 24.4 J/(K·mol of atoms). The lowest gap in the spectrum runs from 101 to 108 cm⁻¹."]}, "run_times": {"this_property": ["Our DFT code, r²SCAN+rVV10 single point (8 atoms, 128 k-points): 39 s on 4 vCPUs (Intel Xeon).", "Our DFT code, r²SCAN+rVV10 single point, 34 runs: from 6 s (8 atoms, 128 k-points) to 40 s (16 atoms, 64 k-points) on 16 vCPUs, summing to 10 min.", "Our DFT code, r²SCAN DFPT permittivity and Born charges with their ground state (8 atoms, 75 k-points, further k-points of its own for the field's response): 50 s on 16 vCPUs (Intel Xeon).", "phonopy, phonon spectrum and thermal properties from given force constants (8 atoms): 2 s on 4 vCPUs (AMD EPYC).", "phonopy, phonon density of states from given force constants (8 atoms): 2 s on 4 vCPUs (AMD EPYC).", "phonopy, phonon dispersion from given force constants (8 atoms): 2 s on 4 vCPUs (AMD EPYC).", "Together these used 3.0 vCPU-hours."]}}